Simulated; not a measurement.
{"formula": "CrRh9Ir2", "space_group": "P4/mmm", "property": "magnetic ground state among collinear orders", "method": {"name": "r²SCAN", "program": "dft", "known_error": "On metals of V to Ni other than oxides and halides in our tests, it told rightly whether a magnet has a net moment or is an antiferromagnet in 82 of 96, made strong magnets' net moments 14% too large on average, and gave moments to 13 of 22 that have no magnetic order. Its competing phases and elements may have used any of our builds. Put on one zero, their energies agreed within 0.13 meV per atom in nine of ten, but about one magnetic run in fifty ended in another state."}, "notes": ["The moments are spins alone, and a site's is that within a sphere whose radius is about 0.4 of its atom's shortest bond.", "A label such as Rh1 counts that element's sites, in the structure's order.", "The values with spin–orbit coupling rest on a further run, with no atom moved and the spins started along c. All the others leave it out.", "The polarisation is averaged over about 0.1 eV.", "Moments that are too large can reverse the polarisation's sign, as they do in iron.", "r²SCAN puts the magnetic metals Cr, Fe and Co too low in energy beside many of their compounds, so one that has been made can seem unstable, most of all where that element is among its competing phases.", "In our tests r²SCAN made most magnetic metals' net moments too large, a few by over half. A weak moment can be several times too large, and even a large one may not be real."], "caution": "Some of these results are doubtful; see the notes after them.", "structure": {"cell": {"a": 3.8, "c": 11.424}, "sites": [["Cr", "1a", 0, 0, 0], ["Rh", "1c", 0.5, 0.5, 0], ["Rh", "2e", 0, 0.5, 0.5], ["Rh", "2h", 0.5, 0.5, 0.3324], ["Rh", "4i", 0, 0.5, 0.1655], ["Ir", "2g", 0, 0, 0.3336]], "relaxed_in": "r²SCAN", "starting_structure": "a calculated one from the Alexandria database"}, "values": {"magnetic_order": "ferromagnetic", "kind_of_order_is_decided_in_this_method": true, "net_moment_μB_per_formula_unit": 1.31, "magnetisation_T": 0.092, "site_moments_μB": {"Cr": 2.69, "Rh1": -0.24, "Rh2": 0.06, "Rh3": -0.11, "Rh4": -0.26, "Ir": -0.09}, "spin_polarisation_at_fermi_level_percent": 5, "with_spin_orbit": {"sizes_of_spin_moments_μB": {"Cr": 2.69, "Rh": {"from": 0.05, "to": 0.24}}, "net_spin_moment_μB_per_formula_unit": 1.35}, "without_it_on_the_same_k_points": {"sizes_of_spin_moments_μB": {"Cr": 2.7, "Rh": {"from": 0.05, "to": 0.25}}, "net_spin_moment_μB_per_formula_unit": 1.35}, "list_of_orders": [{"order": "parallel spins", "energy_meV_per_magnetic_atom": 0}, {"order": "spins opposed in none of the Cr–Cr pairs at 3.80 Å and half at 11.42 Å", "energy_meV_per_magnetic_atom": 10.3}, {"order": "spins opposed in all of the Cr–Cr pairs at 3.80 Å and all at 11.42 Å", "energy_meV_per_magnetic_atom": 16.6}, {"order": "spins opposed in none of the Cr–Cr pairs at 3.80 Å and all at 11.42 Å", "energy_meV_per_magnetic_atom": 23}]}, "ground_state": {"method": "r²SCAN", "program": "dft", "energy_above_hull_meV_per_atom": 22}, "notes_on_the_results": {"notes": ["By their coarse meshes of k-points, the list's energies can be several meV off.", "The opposed moments on Rh are too small to count in the order's name, and over 0.5 μB they would make it ferrimagnetic.", "This is the lowest state found from eight collinear starts. The list's distances and energies, per Cr, are from rougher runs with fewer k-points, on the structure relaxed from parallel spins. With the two compared states relaxed and with the full k-points, the best other state of short period (spins opposed in all of the pairs at 3.80 Å and all at 11.42 Å) lies 21 meV per Cr higher. An order that turns over less often, as with two layers up and two down, or unevenly, as with one spin in four, lies closer to parallel spins, at +8.4 meV per Cr with the full k-points, but isn't counted as the best other state. The list leaves out further states, from +36 up."]}}